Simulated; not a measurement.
{"formula": "CdZn4Se4S", "space_group": "Imm2", "property": "point defect", "of": {"defect": "Sm on Cd's site"}, "method": {"name": "r²SCAN supercell at one k-point, searched from several starting structures in PBEsol, corrected for its size, and set against HSE06's band edges, with the 4f electrons of Sm held in the core, as many as Sm³⁺ has", "program": "VASP 6.6.1, with our DFT code for the band edges and the permittivity, and pydefect 0.10.1 for the correction", "known_error": "This sort of defect wasn't checked systematically, but donors' levels deeper than 0.1 eV were 0.4 eV from measured ones on average, and anion vacancies' 0.6 eV; any level at which the 4f shell of Sm gains or loses an electron is missing, and so is any charge that needs one; formation energies were 0.5 eV off for Schottky and Frenkel pairs, nearly all in halides, and a like calculation of neutral oxygen vacancies was 0.8 eV off."}, "notes": ["Charges from +1 to −1 were calculated, in a supercell of 50 atoms whose images lie 9.9 Å apart. There, at one mean-value k-point, away from Γ, VASP relaxed eleven defect structures with PBEsol, and then, with r²SCAN, the best at each charge that the defect held. A relaxation stops, often at its first step in the second functional, once it is predicted to gain under 4 meV more in the first or 8 meV in the second, and that gain is counted. One that runs out of steps may have up to 50 meV left. The size correction (after Kumagai and Oba) uses a static permittivity of 9.5.", "Only the nearest neighbours are listed, so longer bonds may be left out.", "The remaining notes are on the crystal's structure and ground state.", "The gap in r²SCAN is typically 20 to 30% too narrow, by our tests."], "caution": "Some of these results are doubtful; see the notes after them.", "structure": {"cell": {"a": 4.03, "b": 20.11, "c": 5.722}, "sites": [["Cd", "2a", 0, 0, 0], ["Zn", "4d", 0, 0.203, 0.0213], ["Zn", "4d", 0, 0.4007, 0.0198], ["Se", "4d", 0, 0.105, 0.2758], ["Se", "4d", 0, 0.3016, 0.2743], ["S", "2b", 0, 0.5, 0.2309]], "relaxed_in": "r²SCAN", "starting_structure": "a calculated one from the Materials Project"}, "values": {"host_band_gap_eV": 2.3, "stable_charges": [1, 0], "transition_levels": [{"charges": "+1/0", "above_valence_band_eV": 2.28, "below_conduction_band_eV": 0.02, "kind": "shallow donor"}], "formation_energy_with_fermi_level_at_valence_band_top_eV": {"+1": -0.27, "0": 2.0}, "formation_energy_with_fermi_level_in_mid_gap_eV": 0.88, "growth_for_these_energies": {"favours_the_defect": "most", "chemical_potentials_from_elements_at_0_K_eV": {"Sm": -3.32, "Cd": 0.0}, "in_equilibrium_with": ["the phases into which the crystal would decompose, in its place", "elemental Cd", "solid CdSe from the Materials Project", "solid ZnS from the Materials Project", "solid ZnSe from the Materials Project", "solid Sm₂S₃ from the Materials Project"]}}, "ground_state": {"method": "r²SCAN", "program": "our DFT code", "energy_above_hull_meV_per_atom": 13, "magnetic_order": "none"}, "notes_on_the_results": {"notes": ["Aligned by the mean electrostatic potential, HSE06's valence-band top lies 0.34 eV below r²SCAN's, and its conduction-band bottom 0.21 eV above r²SCAN's, whose gap is 1.75 eV with the supercell's settings. Unless it is said below, a deep level stays put while those edges move, so its depth changes by that edge's shift.", "The level (+1/0) is shallow: no deeper state of its electron was found by a search that began in PBEsol, and a hydrogen-like model with a calculated band mass of 0.14 free-electron masses binds it by roughly 0.022 eV.", "At a charge of +1, it has 2 S at 2.65 Å and 2 Se at 2.78 Å, where Cd had 2 S at 2.54 Å and 2 Se at 2.64 Å.", "The competing phases have Sm only as trivalent, so a real phase with another valence could raise the defect's least cost. These energies put the crystal 13 meV per atom above its competing phases of other formulas, which is within the functional's error, so it is taken as level with them, which narrows the chemical potentials' range or fixes them.", "The 4f electrons of Sm are held in the core, so any band edge, level or trapping that they would bring is left out. At a charge of −1 the extra electrons spread widely from each of the search's usual starting structures that settled in PBEsol, whose conduction band lies too low. So four distorted starting structures were relaxed again at a k-point where that band lies 0.47 eV higher. The lowest structure that kept those electrons localised was relaxed in r²SCAN at the usual k-point, and kept them there too.", "With the Fermi level at the valence-band top, the formation energy is 5.11 eV at a charge of −1. By these runs that charge is never stable, and in a larger cell the defect may not keep it.", "With the Fermi level less than 0.27 eV above the valence-band top its energy is below zero, so it would form until it had pushed the Fermi level back."]}, "run_times": {"this_property": ["Our DFT code, r²SCAN single point (10 atoms, 40 k-points): 6 s on 4 vCPUs (AMD EPYC 9R45).", "Our DFT code, HSE06 single point (10 atoms, 48 k-points): 54 s on 16 vCPUs (Intel Xeon).", "Our DFT code, r²SCAN single point with band energies (10 atoms, 100 k-points, bands at 4 k-points): 33 s on 4 vCPUs (Intel Xeon Platinum 8259CL).", "Our DFT code, r²SCAN DFPT Γ-point phonons, permittivity and Born charges with their ground state (10 atoms, 60 k-points, 405-point k-mesh for the density and further k-points of its own for the field's response): 6.5 min on 4 vCPUs (Intel Xeon 6975P-C).", "pydefect, finite-size charge corrections, 12 runs: 2 to 3 s each on 4 vCPUs (AMD EPYC), summing to 33 s.", "Its runs, timed or not, include those on the perfect crystal, and any on an element, but not those behind its hull of competing phases."]}}